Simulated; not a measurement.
{"fragment": "H", "formula": "H", "covered_by": "H*, 20 in the cell, or 12.6 a nm²", "face": "MnP-type RhSi(011)", "about": "Part of a network of reactions for the thermal atomic layer deposition of RhSi on itself. The slab was cut from the crystal at rev-vdW-DF2's lattice (a = 5.570, b = 3.107, c = 6.393 Å), and is 7.0 Å thick, with its lowest 50% of atoms held and Si outermost. In rev-vdW-DF2 it had the lowest surface energy of 38 endings of 9 low-index faces that aren't polar, each in its smallest cell, at chemical potentials midway between those of the film's equilibria with its two neighbouring solids. In rev-vdW-DF2's tests of this slab with Cl, CO and an adatom, a finer k-mesh than the energies' moved an energy of adsorption by up to 0.02 eV (1.2%), and more held layers by 0.05 eV (3.8%), where the percentages are of those energies' mean size. The film is taken to be this form of the crystal, though it may grow in another, or be amorphous.", "method": "Plane-wave PAW DFT in our DFT code. rev-vdW-DF2 made the structures and vibrations, from starts that learned potentials proposed, and r²SCAN+rVV10, optB88-vdW and RPBE are single points on those structures. optB88-vdW is close kin to rev-vdW-DF2, so their agreement shows little. RPBE has no dispersion, so it binds large fragments too weakly, to the slab and to each other. A star marks what is adsorbed. Energies are electronic, with no zero-point energy unless they say so. PET-MAD ran with D3 dispersion. The slab is Rh48Si48, with its lowest 48 atoms held, in a cell of 1.58 nm² by 22.5 Å, with a dipole correction. Its k-mesh is 2×2 shifted for structures and 2×2 shifted for energies, which are extrapolated from a Gaussian smearing of 0.2 eV. Each energy had a search for lower electronic states. rev-vdW-DF2's also tested for a magnet, and the other methods have spin only where it found one. In a bond or a structure the slab's atoms are marked (s) and the layer's (l), and z is from the slab's highest atom under the layer alone. Atoms count as bonded within 1.22 times the sum of their covalent radii plus 0.1 Å, and hollows of different stacking aren't told apart. Wavenumbers are with the slab held still, so by the reduced mass the stretch of a bond to one of its atoms is too low, by up to about half where that atom is much the lighter. The layer is held still too, so the stretch of a heavy atom's bond to one of its light atoms can be several times too low. The layer's copies are spectators, and whatever the equation names is added to them. Every structure has that same count, which stay whole on the slab but are arranged anew, and its energy is taken against the layer alone, as its own search arranged it, which needn't be the lowest way. What is added can squeeze the spectators into the rest of a small cell, which can cost more than on a wide face at this coverage. Only a metal atom that is added, bare or in a complex, may bond to spectators, and not if one of its ligands is their like. Any other bond to one counts as another species, and so as another step. Whether such a layer would form, or last at a process's temperature, isn't tested here.", "the_layer_alone_in_rev-vdW-DF2": {"copies_by_their_bonds": {"H to 1 Rh": 12, "H to 1 Si": 8}}, "known_errors": ["Against 9 binding energies of H, O and small molecules on Ru, Rh and Ir, derived from measurements, the mean absolute error was 0.33 eV (29% of the mean size) in rev-vdW-DF2, 0.49 (43%) in r²SCAN+rVV10, 0.33 (29%) in optB88-vdW and 0.29 (25%) in RPBE. In rev-vdW-DF2, all of them were too strong. RPBE's error is mostly that of NH₃ and two alkanes, which it binds too weakly or not at all. In rev-vdW-DF2, 7 differences between them of over 0.2 eV (0.61 on average) were 25% off, and 100% had the right sign. So rev-vdW-DF2 missed our pass mark (0.2 eV and 25%, with differences under 50% off and 85% right in sign). Trends between faces are barely tested. No measured case had a halogen, a precursor or a large ligand, or was on Mo or a compound.", "That check is of clean faces. Among spectators only two values were checked, water's binding among O on Ru and CO's barrier to burning among O on Rh (with 0.44 of a layer, against the measured 0.5), and the mean absolute error was 0.18 eV (20% of the mean size) in rev-vdW-DF2, 0.33 (37%) in r²SCAN+rVV10, 0.18 (21%) in optB88-vdW and 0.27 (30%) in RPBE. These are too few for a pass.", "A lower arrangement may exist. A fragment that is no step's reactant has seldom had such a start.", "Of 161 random states and tops on covered faces, a search twice as long from another seed found one lower by over 0.1 eV for 29 (18%), by 1.12 eV at most, and only a higher one for 25. It found one for 1 of the 2 that had none.", "In 14 random cases with no spin in the narrower cells, VASP's r²SCAN+rVV10 gave the saddles' heights over their two ends within 0.008 eV of this program's on average (1.0% of their mean size), and 0.04 eV at worst."], "search": "The learned potential PET-MAD relaxed 64 starts, and then 32 changes to the lowest. Some were set aside, as a spectator rose out of contact with the slab (4 starts). Another learned potential relaxed the lowest again. DFT relaxed 5 of the proposed structures.", "reaction": "0.5 H2(g) → H*", "its_energy_eV": {"covered": {"rev-vdW-DF2": 0.09, "r²SCAN+rVV10": 0.07, "optB88-vdW": 0.15, "RPBE": 0.26, "range": "0.19 eV, 133% of their mean size (0.08 eV without RPBE)", "signs": "agree"}, "clean": {"rev-vdW-DF2": -0.29, "r²SCAN+rVV10": -0.37, "optB88-vdW": -0.31, "RPBE": -0.22}}, "rise_from_the_clean_face_eV": {"rev-vdW-DF2": 0.38, "r²SCAN+rVV10": 0.44, "optB88-vdW": 0.47, "RPBE": 0.48, "range": "0.10 eV, 23% of their mean size (0.09 eV without RPBE)", "signs": "agree"}, "in_rev-vdW-DF2": {"bonded": "H to 1 Rh", "bonded_on_the_clean_face": "H to 1 Si", "bonds_to_the_slab_Å": {"H1–Rh(s)": [1.59]}, "bader_charge_e": -0.08, "work_function_eV": {"the_layer_alone": 5.13, "with_it": 5.13}, "wavenumbers_cm-1": "444 471 1957", "to_the_nearest_spectators_Å": ["H1–H(l) 2.56", "H1–H(l) 2.86", "H1–H(l) 3.31"], "structure_Å": "H1 0.00 0.00 0.50; Rh(s) 0.31 -0.17 -1.05; H(l) -0.20 -2.36 1.46; H(l) 2.68 0.06 1.48; H(l) 1.96 2.67 0.64"}, "run_times": ["a search for a fragment's layers with the learned potential PET-MAD (134 atoms): 4,256 s on 16 vCPUs (AMD EPYC).", "anneals by molecular dynamics, and relaxations with a learned potential, and not DFT (116 atoms): 100 s on one shared H100.", "relaxations with a learned potential, and not DFT, 2 runs (116 to 117 atoms): 1 s each on one shared H100.", "rev-vdW-DF2 relaxation of a slab in our DFT code, 9 runs (116 to 117 atoms): 65 to 236 s each on 16 vCPUs (AMD EPYC, Intel Xeon).", "rev-vdW-DF2 single point on a slab in our DFT code, with a search for lower electronic states, 4 runs (116 to 117 atoms): 29 to 315 s each on 16 vCPUs (AMD EPYC).", "a search for a fragment's poses with the learned potential PET-MAD (97 atoms): 116 s on 16 vCPUs (AMD EPYC).", "a search for a fragment's poses among spectators with the learned potential PET-MAD (117 atoms): 337 s on 16 vCPUs (AMD EPYC).", "r²SCAN+rVV10 single point on a slab in our DFT code, with a search for lower electronic states, 2 runs (116 to 117 atoms): 182 to 198 s each on 16 vCPUs (AMD EPYC).", "optB88-vdW single point on a slab in our DFT code, with a search for lower electronic states, 2 runs (116 to 117 atoms): 33 to 46 s each on 16 vCPUs (AMD EPYC).", "RPBE single point on a slab in our DFT code, with a search for lower electronic states, 2 runs (116 to 117 atoms): 34 to 36 s each on 16 vCPUs (AMD EPYC, Intel Xeon).", "rev-vdW-DF2 force constants of an adsorbate by finite differences in our DFT code (117 atoms): 90 s on 16 vCPUs (AMD EPYC)."]}